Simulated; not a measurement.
{"formula": "Sr3Ga3N5", "space_group": "P-1", "property": "Seebeck coefficient against doping and temperature", "of": {"carriers": "holes"}, "method": {"name": "Boltzmann equation at a constant relaxation time, on r²SCAN's bands with spin–orbit coupling", "program": "The DFT code and BoltzTraP2 26.3.1"}, "notes": ["BoltzTraP2 interpolated the bands from 241 k-points that symmetry leaves distinct, and misses further points near the edges by about 1 meV.", "Each mass is that of one parabolic band with as many holes and the same conductivity or Seebeck coefficient.", "The values without an axis are for grains of all orientations side by side. In so low a symmetry the axes are the conductivity's principal ones, which are found anew at each doping and temperature.", "While one sign of carrier conducts, the coefficient depends on how the relaxation time changes with energy, and not on its length. The second set of values has scattering in proportion to the density of states, which in doped crystals missed measurements by more, nearly always falling short, and sometimes had the wrong sign.", "The highest power factor is sought among the dopings of 10¹⁷ to 10²¹ per cm³ that give the coefficient the carriers' own sign, and leave the Fermi level within 0.5 eV of the gap.", "Doping only moves the Fermi level in the static crystal's bands, which is crude at 10²¹ per cm³. Phonon drag and polarons are left out, and whether the crystal can be so doped or so heated isn't calculated.", "The remaining notes are on the crystal's structure and ground state.", "The gap in r²SCAN is typically 20 to 30% too narrow, by our tests."], "caution": "Some of these results are doubtful; see the notes after them.", "structure": {"cell": {"a": 5.932, "b": 7.212, "c": 8.684, "alpha": 108.36, "beta": 103.6, "gamma": 95.27}, "sites": [["Sr", "2i", 0.1564, 0.1548, 0.2025], ["Sr", "2i", 0.1682, 0.3623, 0.8733], ["Sr", "2i", 0.3184, 0.911, 0.6087], ["Ga", "2i", 0.2088, 0.455, 0.5686], ["Ga", "2i", 0.3776, 0.6212, 0.2845], ["Ga", "2i", 0.4088, 0.8159, 0.973], ["N", "2i", 0.1139, 0.5525, 0.3816], ["N", "2i", 0.2459, 0.723, 0.11], ["N", "2i", 0.2658, 0.0267, 0.9061], ["N", "2i", 0.3389, 0.2131, 0.5272], ["N", "2i", 0.4553, 0.6095, 0.7771]], "relaxed_in": "r²SCAN", "starting_structure": "a measured one from the Crystallography Open Database"}, "values": {"net_doping_per_cm3": [1e+18, 1e+19, 1e+20, 1e+21], "seebeck_coefficient_microvolt_per_K": {"300 K": [602, 405, 218, 65], "600 K": [698, 500, 304, 126], "900 K": [755, 557, 360, 172]}, "seebeck_coefficient_with_scattering_by_density_of_states_microvolt_per_K": {"300 K": [513, 318, 145, 18], "600 K": [626, 429, 235, 59], "900 K": [687, 489, 292, 103]}, "seebeck_coefficient_by_axis_microvolt_per_K": {"best conducting": {"300 K": [595, 398, 211, 50], "600 K": [682, 484, 287, 105], "900 K": [735, 536, 339, 150]}, "second": {"300 K": [617, 420, 232, 80], "600 K": [717, 519, 323, 141], "900 K": [769, 571, 373, 181]}, "third": {"300 K": [603, 406, 222, 126], "600 K": [759, 561, 369, 205], "900 K": [829, 631, 434, 245]}}, "conductivity_over_relaxation_time_1e18_per_ohm_m_s": {"300 K": [0.019, 0.19, 1.8, 12], "600 K": [0.012, 0.12, 1.2, 9.2], "900 K": [0.0083, 0.082, 0.81, 6.7]}, "conductivity_over_relaxation_time_by_axis_1e18_per_ohm_m_s": {"best conducting": {"300 K": [0.038, 0.38, 3.5, 22], "600 K": [0.023, 0.23, 2.2, 15], "900 K": [0.014, 0.14, 1.4, 11]}, "second": {"300 K": [0.016, 0.16, 1.5, 12], "600 K": [0.012, 0.12, 1.2, 9.7], "900 K": [0.0086, 0.085, 0.84, 7.2]}, "third": {"300 K": [0.0029, 0.029, 0.26, 2.2], "600 K": [0.0024, 0.024, 0.24, 2.3], "900 K": [0.0022, 0.022, 0.22, 2.2]}}, "fermi_level_below_the_valence_band_top_eV": {"300 K": [-0.11, -0.05, 0.01, 0.12], "600 K": [-0.3, -0.18, -0.06, 0.09], "900 K": [-0.52, -0.34, -0.16, 0.03]}, "conductivity_mass_in_electron_masses": {"300 K": [1.5, 1.5, 1.6, 2.3], "600 K": [2.3, 2.3, 2.3, 3.1], "900 K": [3.4, 3.4, 3.5, 4.2]}, "seebeck_mass_in_electron_masses": {"300 K": [2.3, 2.3, 2.4, 2.2], "600 K": [2.4, 2.4, 2.4, 2.4], "900 K": [2.5, 2.5, 2.5, 2.5]}, "highest_power_factor_over_relaxation_time_1e10_W_per_m_K2_s": {"300 K": 9.2, "600 K": 16, "900 K": 20}, "doping_at_that_power_factor_per_cm3": {"300 K": 2e+20, "600 K": 5e+20, "900 K": 9e+20}, "seebeck_coefficient_at_that_power_factor_microvolt_per_K": {"300 K": 158, "600 K": 175, "900 K": 184}, "gap_of_these_bands_eV": 1.89}, "ground_state": {"method": "r²SCAN", "program": "dft", "energy_above_hull_meV_per_atom": 0, "magnetic_order": "none"}, "notes_on_the_results": {"notes": ["The bands have a gap of 1.89 eV, against a gap of 1.89 eV without spin–orbit coupling.", "Within 0.3 eV of their top, the valence bands have maxima at Γ (one valley), at Γ (one valley, 0.21 eV lower), at a point near k = (0, 0.22, −0.5) (2 valleys, 0.26 eV lower) and at Γ (one valley, 0.29 eV lower). Here k is in the reciprocal axes of the conventional cell. Valleys with a barrier of under 15 meV between them count as one."], "on_the_method": {"known_error": "In our only tests with gaps over 1 eV in r²SCAN, on three oxides and TiCoSb, whose gaps reach 2.2 eV, it fell short of all 14 measured coefficients, typically by a third."}}, "run_times": {"this_property": ["r²SCAN+SOC single point with band energies, 3 runs (22 atoms, 36 k-points): from 65 s (bands at 71 k-points) to 1.9 min (bands at 135 k-points) on 16 vCPUs (AMD EPYC), summing to 4.2 min.", "BoltzTraP2, band interpolation and Boltzmann transport (22 atoms, 13 bands, 241 irreducible k-points): 10 s on 4 vCPUs (AMD EPYC).", "BoltzTraP2, band interpolation and search for valleys (22 atoms, 13 bands, 241 irreducible k-points): 4 s on 4 vCPUs (Intel Xeon).", "Together these used 68 vCPU-minutes."]}}